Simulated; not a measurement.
{"formula": "AgCuSn2Te4", "space_group": "Fmm2", "property": "Mössbauer parameters", "of": {"nucleus": "119Sn"}, "method": {"name": "r²SCAN+rVV10", "program": "dft", "known_error": "In our tests its isomer shifts missed 27 measured ones by 0.12 mm/s on average, and its splittings were typically a quarter off, and too large for tin(II)."}, "notes": ["The parameters are for atoms at rest. Velocities are for the γ ray of 23.87 keV. The splitting has the sign of eQVzz, for the excited level's tabulated quadrupole moment Q of −132 mb (Stone, IAEA, INDC(NDS)-0833, 2021).", "The isomer shift is against CaSnO₃ or SnO₂, from the density at the nucleus by a straight line that is fitted to the measured shifts of 27 sites. How well it ranks similar crystals hasn't been tested.", "Spin–orbit coupling is left out, which can move the gradients at and beside Sn and Te. In our tests it moved some heavy elements' by next to nothing, and Bi's in Bi₂Se₃ by over half.", "The remaining notes are on the crystal's structure and ground state.", "r²SCAN+rVV10 puts Cu's and Ag's filled d levels too high, so such a compound's gap is typically 0.6 to 1.1 eV too narrow, and can close."], "values": {"sites": {"Sn": {"isomer_shift_mm_per_s": 2.66, "quadrupole_splitting_mm_per_s": -0.31, "Vzz_1e21_V_per_m2": 3.49, "asymmetry": 0.63, "Vzz_axis": "along a"}}}, "structure": {"cell": {"a": 8.866, "b": 10.718, "c": 10.409}, "sites": [["Ag", "4a", 0, 0, 0], ["Cu", "4a", 0, 0, 0.5017], ["Sn", "8b", 0.25, 0.25, 0.2394], ["Te", "8c", 0, 0.2328, 0.4162], ["Te", "8d", 0.2365, 0, 0.6409]], "relaxed_in": "r²SCAN+rVV10", "starting_structure": "a calculated one from the Alexandria database"}, "ground_state": {"method": "r²SCAN+rVV10", "program": "dft", "energy_above_hull_meV_per_atom": 109, "magnetic_order": "none"}, "notes_on_the_results": {"notes": ["By Löwdin's projections, Sn's valence shell holds 1.63 s and 2.18 p electrons, of which the p orbital along the axis of Vzz holds 0.70 electrons, and the two across it 0.74 each on average. These counts move charge from anions to cations, so they compare only between sites with like neighbours, and to about 0.03 electron. In our tests an imbalance of under 0.2 electron followed the gradient poorly. In a few test crystals an s electron was worth about +3.6 mm/s of shift, and a p electron −0.4."]}, "run_times": {"this_property": ["r²SCAN+rVV10 single point with electric field gradients, 2 runs (8 atoms): 29 s (720 k-points) and 39 s (12×12×12 k-mesh) on 16 vCPUs (AMD EPYC).", "r²SCAN+rVV10 single point (8 atoms, 384 k-points): 24 s on 16 vCPUs (AMD EPYC).", "Together these used 25 vCPU-minutes."]}}